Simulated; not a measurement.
{"formula": "Rb2MnFeBr6", "space_group": "C2/m", "property": "effective masses", "method": {"name": "r²SCAN+U+rVV10 without spin–orbit coupling or phonons, as the bare bands' conductivity masses, averaged over each edge's carriers at 300 K", "program": "The DFT code and BoltzTraP2 26.3.1"}, "notes": ["A carrier's mass is the harmonic mean over directions.", "The distance to the next band is the least at one k-point, among the states within 0.1 eV of the edge.", "A density-of-states mass is that of one band with both spins which would hold as many carriers.", "The moments are held in their order, which a real crystal may have lost at 300 K. Another order, even of nearly the same energy, can halve or double a heavy mass.", "Values are capped at 50 mₑ. A heavier mass is only rough, and the interpolation's noise can make it far too light.", "These masses can depend strongly on the U, and with the same U two codes differed by a quarter in one of our tests. Real carriers in such a crystal may hop as small polarons, which are left out.", "Coordinates of k are in the reciprocal axes of the conventional cell.", "The remaining notes are on the crystal's structure and ground state.", "In our tests on five chlorides and bromides, the gap in r²SCAN with a U was up to 1.5 eV too narrow.", "r²SCAN+U+rVV10 can choose the wrong magnetic order, or give one to a crystal that really has none."], "caution": "Some of these results are doubtful; see the notes after them.", "values": {"electron_mass_mₑ": 0.83, "electron_masses_by_direction_mₑ": {"at 7° from the normal to the ab plane": 0.78, "along b": 0.8, "at 7° from a": 0.93}, "electron_density_of_states_mass_mₑ": 0.52, "effective_density_of_conduction_states_at_300_K_per_cm3": 9.3e+18, "conduction_bottom_at": "zone-boundary point k = (1, 0, −0.5)", "distance_to_the_next_conduction_band_of_its_spin_eV": 0.82, "distance_to_the_conduction_bottom_of_the_other_spin_eV": 1.14, "hole_mass_mₑ": 4.5, "hole_masses_by_direction_mₑ": {"normal to the ab plane": 2.9, "along b": 3.1, "along a": "over 50"}, "hole_density_of_states_mass_mₑ": 4.5, "effective_density_of_valence_states_at_300_K_per_cm3": 2.4e+20, "valence_top_at": "zone-boundary point k = (0, 1, 0)", "distance_to_the_next_valence_band_of_its_spin_eV": 0.21, "distance_to_the_valence_top_of_the_other_spin_eV": 0.28}, "structure": {"cell": {"a": 10.358, "b": 10.807, "c": 7.334, "beta": 134.62}, "sites": [["Rb", "4g", 0, 0.2497, 0], ["Mn", "2c", 0, 0, 0.5], ["Fe", "2d", 0, 0.5, 0.5], ["Br", "4h", 0, 0.2496, 0.5], ["Br", "4i", 0.2087, 0, 0.0002], ["Br", "4i", 0.2976, 0, 0.5844]], "relaxed_in": "r²SCAN+U+rVV10 (U = 1.7 eV on Mn and 2.5 eV on Fe)", "starting_structure": "a calculated one from the Alexandria database"}, "ground_state": {"method": "r²SCAN+U+rVV10", "program": "dft", "energy_above_hull_meV_per_atom": 24, "magnetic_order": "ferrimagnetic"}, "notes_on_the_results": {"notes": ["Holes, whose edge lies at the zone-boundary point k = (0, 1, 0): 2.87 mₑ normal to the ab plane, 3.14 along b and 400 along a, with a harmonic mean of 4.48. Their density-of-states mass, that of one band with both spins which would hold as many carriers as all their valleys do, is 4.54 mₑ. At the edge's own wavevector, the next band of its spin lies 0.37 eV lower. Among the states within 0.1 eV of the edge, that vertical distance falls to about 0.21 eV. The other spin's edge lies about 0.28 eV lower.", "The remaining notes are on the crystal's structure and ground state.", "The crystal's relaxation began in space group P1 with 10 atoms in the primitive cell, and ended within 0.03 Å of the higher symmetry of space group C2/m."], "on_the_method": {"known_error": "We have no test on magnets or on bands as narrow as its holes', whose masses depend strongly on the functional and the U, and whose real carriers often hop as small polarons."}}, "run_times": {"this_property": ["r²SCAN+U+rVV10 single point with band energies, 5 runs (10 atoms, 5×5×5 k-mesh, spin-polarised): from 19 s (bands at 112 k-points) to 65 s (bands at 320 k-points) on 16 vCPUs (Intel Xeon), summing to 3.4 min.", "BoltzTraP2, band interpolation and Boltzmann transport (10 atoms, 7 bands, 644 irreducible k-points): 8 s on 4 vCPUs (Intel Xeon).", "Together these used 54 vCPU-minutes."]}}